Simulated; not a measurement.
{"formula": "CsB3O3F2(OH)2", "space_group": "P2_1/c", "property": "refractive index and optical absorption", "method": {"name": "r²SCAN by independent particles, moved to HSE06's gap, without excitons, local fields, phonons or spin–orbit coupling", "program": "dft", "known_error": "In our tests on 54 crystals with direct gaps over 1.2 eV, it missed the refractive index measured below the gap by 3% on average, while Abbe numbers were about a quarter too high, and absorption near the edge was often only half the measured."}, "notes": ["The onsets share the error of HSE06's gap. In our tests on 19 crystals other than halides to which it gave over 6 eV, HSE06 missed the measured gap, mostly an edge of absorption, by 0.65 eV on average, and was usually too narrow.", "The remaining notes are on the crystal's structure and ground state.", "The gap in r²SCAN is typically 20 to 30% too narrow, by our tests."], "values": {"refractive_index_at_long_wavelengths": 1.47, "electronic_permittivity": 2.15, "refractive_index_at_589_nm": 1.48, "refractive_index_at_589_nm_by_polarisation": {"at 10° from c": 1.45, "along b": 1.48, "nearly perpendicular to the bc plane": 1.49}, "birefringence_at_long_wavelengths": 0.045, "birefringence_at_589_nm": 0.046, "abbe_number": 90, "onset_of_direct_absorption_at_1_per_μm_eV": 8.64, "onset_above_band_gap_eV": 0.66, "onset_of_direct_absorption_at_10_per_μm_eV": 9.64, "direct_absorption_at_589_nm_per_μm": 0, "efficiency_of_an_ideal_solar_cell_0.5_μm_thick_by_direct_absorption_percent": 0.0}, "structure": {"cell": {"a": 7.523, "b": 5.866, "c": 15.532, "beta": 99.46}, "sites": [["Cs", "4e", 0.0872, 0.2129, 0.1157], ["H", "4e", 0.3394, 0.5449, 0.4846], ["H", "4e", 0.3606, 0.616, 0.2903], ["B", "4e", 0.2269, 0.222, 0.3686], ["B", "4e", 0.4295, 0.5846, 0.8411], ["B", "4e", 0.4504, 0.723, 0.0666], ["O", "4e", 0.261, 0.005, 0.331], ["O", "4e", 0.3054, 0.6795, 0.5163], ["O", "4e", 0.3795, 0.1922, 0.9301], ["O", "4e", 0.423, 0.5296, 0.1131], ["O", "4e", 0.4669, 0.7072, 0.3092], ["F", "4e", 0.0755, 0.2077, 0.4114], ["F", "4e", 0.1822, 0.1104, 0.8008]], "relaxed_in": "r²SCAN", "starting_structure": "a measured one from the Crystallography Open Database"}, "ground_state": {"method": "r²SCAN", "program": "dft", "energy_above_hull_meV_per_atom": 0, "magnetic_order": "none"}, "notes_on_the_results": {"notes": ["Every transition is moved up by 1.14 eV, which makes the least direct gap 7.98 eV, as in HSE06. That is also its band gap.", "The transition across r²SCAN's least direct gap, at Γ, is weak: its Kane energy 2|p|²/m is 0.01 eV, as a mean over polarisations. That is summed over the 2 transitions within about 0.03 eV of the lowest. The first transition at that point whose mean Kane energy is 1 eV or more lies 0.86 eV higher.", "Direct absorption that is under 1 per μm, but can still matter in a thick piece, begins at the least direct gap of 7.98 eV.", "Some polarisation reaches 1 per μm at 8.53 eV, and at 8.84 eV all of them do, a spread of 0.31 eV. The first polarisation lies along b and the last at 7° from a, 90° apart.", "Up to 15 eV, the mean ε₂, smoothed by 0.1 eV, has peaks of 2.0 at 10.2 eV, 1.5 at 11.4 eV and 1.6 at 12.4 eV."]}, "run_times": {"this_property": ["HSE06 single point with band energies (52 atoms, 8 k-points, bands at 4 k-points): 34 s on 16 vCPUs (AMD EPYC).", "r²SCAN single point with independent-particle optics (52 atoms, 32 k-points, 16-point k-mesh for the optics, 296 bands, k·p interpolation between the k-points): 69 s on 16 vCPUs (AMD EPYC).", "r²SCAN single point with independent-particle optics (52 atoms, 32 k-points, 1 k-point for the optics, 111 empty bands): 39 s on 16 vCPUs (AMD EPYC).", "Together these used 38 vCPU-minutes."]}}